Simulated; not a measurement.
{"formula": "Eu2MnSbO7", "space_group": "Imma", "property": "relaxed structure and formation energy", "method": {"name": "r²SCAN+U (U = 1.7 eV on Mn)", "program": "dft", "known_error": "On oxides and halides with a U in our tests, it missed measured formation enthalpies by 0.03 eV per atom and volumes by 1% on average. Its competing phases and elements may have used any of our builds. Put on one zero, their energies agreed within 0.13 meV per atom in nine of ten, but about one magnetic run in fifty ended in another state."}, "notes": ["A learned potential took the relaxation's first steps, and DFT finished it. No distortion of lower symmetry was looked for, except any that an order of spins or orbitals brings, so the crystal may be unstable against one.", "The values with spin–orbit coupling rest on a further run, with no atom moved and the spins started along c. All the others leave it out.", "The hull is built from a list of measured and predicted phases of these elements, in the same method. Most of those were relaxed by a learned potential and then loosely by DFT, which in a few left the potential's cell as it was.", "The energies of the metals with a U, and of O₂, F₂ and Cl₂, each have a shift that is fitted to measured formation enthalpies.", "The states at the Fermi level are averaged over about 0.1 eV.", "A label such as Eu1 counts that element's sites, in the structure's order.", "Our list of phases has no other structure of this formula, so none was compared.", "The relaxed crystal is itself among the listed phases, one from the Materials Project.", "r²SCAN can make the volume of a compound of divalent Eu 5% too small. It also binds trivalent Eu too weakly, by about 0.6 eV for each Eu atom beyond its usual error, in our test against measurement.", "r²SCAN+U can choose the wrong magnetic order, or give one to a crystal that really has none."], "caution": "Some of these results are doubtful; see the notes after them.", "structure": {"cell": {"a": 7.212, "b": 7.396, "c": 10.349}, "sites": [["Eu", "4a", 0, 0, 0], ["Eu", "4c", 0.25, 0.25, 0.25], ["Mn", "4d", 0.25, 0.25, 0.75], ["Sb", "4b", 0, 0, 0.5], ["O", "4e", 0, 0.25, 0.1235], ["O", "4e", 0, 0.25, 0.4233], ["O", "4e", 0, 0.25, 0.8233], ["O", "16j", 0.2023, 0.0451, 0.6247]], "relaxed_in": "r²SCAN+U (U = 1.7 eV on Mn)", "before_relaxation": {"source": "a calculated one from the Materials Project", "space_group": "Imma", "cell": {"a": 7.373, "b": 7.398, "c": 10.396}, "sites": [["Eu", "4a", 0, 0, 0], ["Eu", "4c", 0.25, 0.25, 0.25], ["Mn", "4d", 0.25, 0.25, 0.75], ["Sb", "4b", 0, 0, 0.5], ["O", "4e", 0, 0.25, 0.1254], ["O", "4e", 0, 0.25, 0.4228], ["O", "4e", 0, 0.25, 0.8248], ["O", "16j", 0.2009, 0.0497, 0.6254]]}}, "values": {"formation_energy_eV_per_atom": -2.584, "energy_above_hull_meV_per_atom": 0, "band_gap_eV": 0.0, "states_at_fermi_level_per_eV_per_atom": 0.48, "unenhanced_sommerfeld_coefficient_mJ_per_K2_per_mol_of_atoms": 1.13, "density_g_per_cm3": 7.13, "volume_Å3_per_atom": 12.55, "magnetic_order": "ferromagnetic", "kind_of_order_is_decided_in_this_method": true, "net_moment_μB_per_formula_unit": 16.0, "formation_energy_with_spin_orbit_eV_per_atom": -2.591, "band_gap_with_spin_orbit_eV": 0.0, "states_at_fermi_level_with_spin_orbit_per_eV_per_atom": 0.47, "dimensions_of_bonding": 3, "is_polar": false, "nearest_neighbours_Å": {"Mn–O": 1.96, "Sb–O": 1.98, "Eu–O": 2.23}, "neighbours": {"Eu1 and Eu2": "8 O (2 at 2.23 to 2.25 and 6 at 2.53 to 2.60 Å, the nearest two 180° apart)", "Mn": "6 O (2 at 1.96 and 4 at 2.02 Å) [MnO₆ octahedron, angles 83 to 97°]", "Sb": "6 O (4 at 1.98 and 2 at 2.01 Å) [SbO₆ octahedron, angles 84 to 96°]", "O1": "4 Eu (2 at 2.23 and 2 at 2.25 Å)", "O2": "2 Sb at 2.01 Å (134° apart) and 2 Eu at 2.54 Å", "O3": "2 Mn at 1.96 Å (134° apart) and 2 Eu at 2.60 Å", "O4": "1 Sb at 1.98 Å, 1 Mn at 2.02 Å (Sb–O–Mn 132°) and 2 Eu at 2.53 and 2.56 Å"}, "shortest_distances_of_other_pairs_Å": {"Eu–Eu": 3.61, "Eu–Sb": 3.61, "Mn–Mn": 3.61, "Eu–Mn": 3.66, "Mn–Sb": 3.66, "Sb–Sb": 3.7}, "lowest_mixture_of_other_formulas": [{"formula": "Eu5Sb3O14", "space_group": "R-3m", "share_of_atoms": 0.5, "formation_energy_eV_per_atom": -2.721, "structure_is_by_analogy": true}, {"formula": "EuMn2O5", "space_group": "Pbam", "share_of_atoms": 0.364, "formation_energy_eV_per_atom": -2.438, "structure_is_from": "the Materials Project"}, {"formula": "EuSbO4", "space_group": "P2_1/c", "share_of_atoms": 0.136, "formation_energy_eV_per_atom": -2.427, "structure_is_from": "the Materials Project"}], "energy_above_that_mixture_meV_per_atom": -7}, "notes_on_the_results": {"notes": ["Through its 8 O, Eu1 shares edges with 6 Eu, 4 Mn and 2 Sb. Through its 8 O, Eu2 shares edges with 6 Eu, 2 Mn and 4 Sb. Through its 6 O, Mn shares edges with 6 Eu, and corners with 2 Mn (Mn–O–Mn 134°) and 4 Sb. Through its 6 O, Sb shares edges with 6 Eu, and corners with 4 Mn and 2 Sb (Sb–O–Sb 134°).", "The formation energy is relative to distorted bcc Eu (antiferromagnetic in r²SCAN), Mn's fitted energy, rhombohedral Sb and O₂'s fitted energy.", "Its Eu has a moment of about 6 μB, which marks it as trivalent, or nearly so. The real trivalent ion has no moment in its ground state, since its orbital moment, which is left out here, cancels its spin. r²SCAN+U also puts its one empty majority-spin 4f level at or just above the Fermi level, which closes any real gap or makes it far too narrow.", "Occupations of the d shells' natural orbitals, out of 1 for each spin, with U = 1.7 eV on Mn: Mn, majority 1.00 × 2, 0.99, 0.79, 0.54 and minority 0.24, 0.19, 0.08, 0.07, 0.06.", "The electrons with a U may settle in several states, and this is the lowest that a search found in this cell.", "It has no gap, as the valence and conduction bands overlap, by at least 0.13 eV. r²SCAN puts europium's filled 4f states too high, which often closes a gap, and then makes its magnetic order unreliable. In that functional the crystal's electrons nearly fill whole bands, so the real one may well be a semiconductor."]}, "run_times": {"relaxation_and_ground_state": ["The learned potential PET-OMat, first guess at the structure, which DFT may not use (22 atoms): 9 s on 4 vCPUs (AMD EPYC).", "r²SCAN+U single point, 4 runs (22 atoms, spin-polarised): from 17 s (3×3×3 k-mesh, light settings) to 45 s (45 k-points) on 4 vCPUs (Intel Xeon), summing to 2.1 min.", "r²SCAN+U single point, 25 runs (spin-polarised): from 13 s (22 atoms, 5×5×5 k-mesh, light settings) to 3.8 min (44 atoms, 192 k-points) on 16 vCPUs (Intel Xeon), summing to 19 min.", "r²SCAN+U search for the lowest filling of the orbitals, 2 runs (22 atoms, 2×2×2 k-mesh, spin-polarised, light settings): 2.2 to 13 min each on 4 vCPUs (Intel Xeon).", "r²SCAN+U relaxation, 3 runs (spin-polarised): from 41 s (22 atoms, 5×5×5 k-mesh, 8 steps) to 2.6 min (44 atoms, 75 k-points, 5 steps) on 16 vCPUs (Intel Xeon), summing to 5.0 min.", "r²SCAN+U single point with band energies, 2 runs (22 atoms, 384 k-points, spin-polarised): 86 s (bands at 153 k-points) and 89 s (bands at 15 k-points) on 16 vCPUs (Intel Xeon).", "r²SCAN+U single point with density of states (22 atoms, 4×4×4 k-mesh, 8×8×8 k-mesh for the density of states, spin-polarised): 48 s on 16 vCPUs (Intel Xeon).", "r²SCAN+U+SOC single point with density of states (22 atoms, 4×4×4 k-mesh, 8×8×8 k-mesh for the density of states): 92 s on 16 vCPUs (Intel Xeon).", "Together these used 9.0 vCPU-hours."]}}